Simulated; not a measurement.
{"formula": "SrYPuO6", "space_group": "P-31c", "property": "effective masses", "method": {"name": "r²SCAN without spin–orbit coupling or phonons, as the bare bands' conductivity masses, averaged over each edge's carriers at 300 K", "program": "The DFT code and BoltzTraP2 26.3.1"}, "notes": ["A carrier's mass is the harmonic mean over directions.", "The distance to the next band is the least at one k-point, among the states within 0.1 eV of the edge.", "A density-of-states mass is that of one band with both spins which would hold as many carriers.", "The moments are held in their order, which a real crystal may have lost at 300 K. Another order, even of nearly the same energy, can halve or double a heavy mass.", "In reality an actinide's 5f bands are much changed by spin–orbit coupling and by correlation, which are left out, so the figures for any edge that is made of them are only a rough guide.", "The remaining notes are on the crystal's structure and ground state.", "A partly filled 5f shell has several states in r²SCAN, and a calculation can end in one that is up to 0.1 eV per atom above the lowest, with another gap and another ranking of the magnetic orders.", "r²SCAN puts the filled 5f levels of plutonium too high and the empty ones too low, so the real gap may be much wider than r²SCAN's, as it was by 1.5 to 2 eV in our tests of three dioxides.", "With spin–orbit coupling a gap in r²SCAN is usually too narrow, so it needn't be nearer the real one than the gap without.", "r²SCAN can choose the wrong magnetic order, or give one to a crystal that really has none."], "caution": "Some of these results are doubtful; see the notes after them.", "values": {"electron_mass_mₑ": 19, "electron_masses_by_direction_mₑ": {"in the ab plane": 16, "along c": 27}, "electron_density_of_states_mass_mₑ": 12, "effective_density_of_conduction_states_at_300_K_per_cm3": 1.1e+21, "conduction_bottom_at": "M", "distance_to_the_next_conduction_band_of_its_spin_eV": 0.0, "distance_to_the_conduction_bottom_of_the_other_spin_eV": 0.14, "hole_mass_mₑ": 5.0, "hole_masses_by_direction_mₑ": {"in the ab plane": 9.3, "along c": 2.6}, "hole_density_of_states_mass_mₑ": 3.5, "effective_density_of_valence_states_at_300_K_per_cm3": 1.6e+20, "valence_top_at": "Γ", "distance_to_the_next_valence_band_of_its_spin_eV": 0.07, "distance_to_the_valence_top_of_the_other_spin_eV": 0.12}, "structure": {"cell": {"a": 5.77, "c": 10.027}, "sites": [["Sr", "2b", 0, 0, 0], ["Y", "2c", "1/3", "2/3", 0.25], ["Pu", "2d", "2/3", "1/3", 0.25], ["O", "12i", 0.0335, 0.3833, 0.6424]], "relaxed_in": "r²SCAN", "starting_structure": "a calculated one from the Alexandria database"}, "ground_state": {"method": "r²SCAN", "program": "dft", "energy_above_hull_meV_per_atom": 67, "magnetic_order": "ferromagnetic", "kind_of_order_is_decided_in_this_method": false}, "notes_on_the_results": {"notes": ["The remaining notes are on the crystal's structure and ground state.", "The ground state's moments on plutonium are the spins alone, without the orbital moments that spin–orbit coupling brings. The real moments on plutonium, and their order, may be quite different, or they may vanish.", "The magnetic order is undecided, since the lowest states are too close to rank with confidence.", "The gap depends on the order: in r²SCAN and on the same k-points, another state, with opposed spins and no net moment, has a gap that is 0.09 eV wider."], "on_the_method": {"known_error": "We have no test on magnets or on bands as narrow as its electrons' and holes', whose masses depend strongly on the functional, and whose real carriers often hop as small polarons."}}, "run_times": {"this_property": ["r²SCAN single point with band energies, 5 runs (18 atoms, 196 k-points, spin-polarised): from 29 s (bands at 28 k-points) to 2.1 min (bands at 320 k-points) on 16 vCPUs (Intel Xeon), summing to 6.0 min.", "BoltzTraP2, band interpolation and Boltzmann transport (18 atoms, 26 bands, 232 irreducible k-points): 11 s on 4 vCPUs (AMD EPYC).", "Together these used 97 vCPU-minutes."]}}